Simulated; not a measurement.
{"formula": "AuSc3O6", "space_group": "P-1", "property": "phonon spectrum", "method": {"name": "harmonic phonons by finite displacements in r²SCAN", "program": "The DFT code for the forces and phonopy 4.13 for the interpolation, with our own scripts for the force constants and sums", "known_error": "In our tests of r²SCAN on insulators without moments, the highest optical frequency at Γ, without any longitudinal shift, was typically 1.3% from the measured one (91 crystals) and the entropy at 298 K 1.2% (62), with nine in ten within about 6 and 4%, but one soft polar mode was 30% too low."}, "notes": ["The force constants are from frozen waves at 8 distinct wavevectors, on a superlattice that is at least 6 Å across.", "The LO–TO splitting is from Born charges and ε∞ found by perturbation theory with r²SCAN.", "The optical frequencies at Γ are without the shift of the longitudinal modes.", "On a superlattice under 10 Å across the displacements may be off by 5% or more, since it has few of the long waves on which they rest.", "The sums over the modes are given whether or not the crystal survives to each temperature, and leave out anharmonicity and thermal expansion.", "An instability between the calculated wavevectors could be missed, as could a weak one to a uniform strain.", "The Debye temperature is that of a Debye spectrum with the same mean frequency, and can lie far from the usual one, which rests on the sound waves.", "The dispersion's lines are in the reciprocal axes of the conventional cell, and run from Γ up to the wave that doubles the primitive cell. A point with * is interpolated, which is least sure for the lowest branches, and can make a real mode imaginary. At ζ = 0 the longitudinal modes have their shift for that direction. On a superlattice under 10 Å across, a low mode with * can be off by half or more, as one was in our test of HfVGe.", "Wavevectors q are in the reciprocal axes of the conventional cell.", "The values leave out spin–orbit coupling.", "The remaining notes are on the crystal's structure and ground state.", "In our tests on compounds of Rh, Ir, Pd, Pt or Au with oxygen or a halogen, the gap in r²SCAN was typically 30 to 50% narrower than HSE06's, which may itself be too wide."], "structure": {"cell": {"a": 3.272, "b": 5.285, "c": 6.785, "alpha": 88.46, "beta": 77.81, "gamma": 89}, "sites": [["Au", "1a", 0, 0, 0], ["Sc", "1b", 0, 0, 0.5], ["Sc", "2i", 0.386, 0.5292, 0.758], ["O", "2i", 0.1228, 0.1981, 0.2253], ["O", "2i", 0.1732, 0.6672, 0.1032], ["O", "2i", 0.4717, 0.2552, 0.5413]], "relaxed_in": "r²SCAN", "starting_structure": "a calculated one, made by putting other elements into a structure from the Materials Project or the Crystallography Open Database and relaxing it with the learned potential PET-OMat"}, "values": {"has_imaginary_modes": false, "highest_frequency_cm-1": 744, "optical_frequencies_at_gamma_cm-1": [130, 140, 176, 187, 202, 217, 230, 249, 279, 309, 313, 344, 360, 382, 384, 394, 401, 409, 426, 476, 486, 498, 604, 614, 664, 673, 687], "highest_longitudinal_frequency_at_gamma_cm-1": 744, "frequencies_at_zone_boundary_cm-1": {"q = (0, 0, 1/2)": [75, 78, 100, 112, 128, 160, 192, 199, 204, 222, 293, 299, 324, 326, 342, 353, 364, 390, 392, 415, 422, 422, 473, 485, 586, 606, 656, 669, 693, 709], "q = (0, 1/2, 0)": [81, 95, 125, 130, 143, 151, 166, 199, 213, 238, 258, 287, 287, 306, 333, 366, 382, 384, 401, 415, 423, 450, 476, 509, 542, 621, 623, 668, 703, 716], "q = (0, 1/2, 1/2)": [102, 116, 127, 134, 136, 150, 172, 181, 210, 215, 270, 277, 303, 334, 334, 367, 370, 387, 400, 429, 447, 451, 469, 485, 558, 561, 654, 668, 702, 710], "q = (1/2, 0, 0)": [107, 124, 130, 149, 151, 189, 214, 232, 236, 245, 278, 297, 327, 340, 348, 376, 378, 398, 398, 425, 468, 477, 505, 526, 538, 569, 616, 646, 651, 673], "q = (1/2, 1/2, 0)": [112, 114, 138, 147, 166, 195, 205, 222, 253, 269, 274, 289, 317, 350, 363, 366, 398, 407, 428, 434, 455, 455, 491, 515, 538, 549, 619, 635, 648, 669], "q = (1/2, 1/2, 1/2)": [112, 124, 133, 148, 176, 194, 203, 239, 247, 258, 274, 312, 331, 349, 350, 364, 365, 425, 431, 439, 442, 468, 474, 491, 541, 556, 628, 642, 652, 667], "q = (1/2, 0, 1/2)": [115, 123, 124, 136, 180, 192, 216, 220, 236, 267, 274, 314, 322, 331, 346, 383, 386, 393, 403, 420, 468, 473, 488, 500, 546, 569, 632, 648, 660, 672]}, "dispersion_cm-1": {"(ζ, 0, 0)": {"ζ = 0": [0, 0, 0, 137, 143, 178, 187, 203, 217, 230, 249, 281, 312, 313, 360, 377, 382, 388, 394, 405, 426, 474, 486, 496, 594, 604, 615, 664, 687, 697], "ζ = 1/4*": [73, 81, 109, 140, 173, 186, 210, 231, 240, 266, 269, 278, 306, 326, 347, 351, 362, 384, 406, 412, 437, 482, 495, 515, 570, 593, 614, 653, 668, 688], "ζ = 1/2": [107, 124, 130, 149, 151, 189, 214, 232, 236, 245, 278, 297, 327, 340, 348, 376, 378, 398, 398, 425, 468, 477, 505, 526, 538, 569, 616, 646, 651, 673]}, "(0, ζ, 0)": {"ζ = 0": [0, 0, 0, 130, 141, 178, 187, 203, 217, 240, 249, 282, 313, 333, 350, 360, 382, 384, 394, 407, 426, 426, 486, 495, 583, 604, 643, 664, 687, 734], "ζ = 1/4*": [51, 56, 112, 128, 152, 160, 180, 196, 208, 234, 256, 282, 297, 331, 335, 359, 385, 387, 403, 410, 419, 441, 482, 499, 558, 614, 630, 673, 694, 725], "ζ = 1/2": [81, 95, 125, 130, 143, 151, 166, 199, 213, 238, 258, 287, 287, 306, 333, 366, 382, 384, 401, 415, 423, 450, 476, 509, 542, 621, 623, 668, 703, 716]}, "(0, 0, ζ)": {"ζ = 0": [0, 0, 0, 130, 152, 184, 187, 209, 217, 230, 249, 309, 313, 329, 346, 360, 382, 386, 394, 405, 421, 426, 480, 486, 593, 604, 656, 664, 687, 713], "ζ = 1/4*": [44, 46, 77, 120, 138, 173, 190, 204, 217, 221, 272, 309, 317, 323, 342, 364, 369, 382, 397, 412, 420, 425, 476, 486, 589, 605, 656, 667, 690, 711], "ζ = 1/2": [75, 78, 100, 112, 128, 160, 192, 199, 204, 222, 293, 299, 324, 326, 342, 353, 364, 390, 392, 415, 422, 422, 473, 485, 586, 606, 656, 669, 693, 709]}}, "density_of_states": {"bin_width_cm-1": 40, "percent_of_modes": [0, 1, 6, 8, 7, 6, 8, 7, 8, 9, 8, 7, 5, 3, 3, 4, 7, 3, 0]}, "mean_frequency_cm-1": 363, "mean_frequency_by_element_cm-1": {"Au": 163, "Sc": 267, "O": 444}, "debye_temperature_of_the_mean_frequency_K": 695, "widest_gap_cm-1": 0, "zero_point_energy_meV_per_atom": 67.4, "vibrational_free_energy_meV_per_atom": {"50 K": 67, "100 K": 66, "200 K": 58, "298 K": 44, "600 K": -38, "1000 K": -202}, "vibrational_entropy_J_per_K_mol_atoms": {"50 K": 0.8, "100 K": 3.7, "200 K": 11.2, "298 K": 18.0, "600 K": 33.0, "1000 K": 45.1}, "isochoric_heat_capacity_J_per_K_mol_atoms": {"50 K": 2.1, "100 K": 6.9, "200 K": 14.8, "298 K": 19.0, "600 K": 23.1, "1000 K": 24.3}, "isochoric_specific_heat_at_298_K_J_per_g_K": 0.445, "mean_on_site_force_constant_N_per_m": {"Au": 496, "Sc": 223, "O": 208}, "rms_displacement_along_one_axis_at_298_K_Å": {"Au": 0.056, "Sc": 0.068, "O": 0.075}, "rms_displacement_along_one_axis_at_0_K_Å": {"Au": 0.027, "Sc": 0.042, "O": 0.054}, "rms_displacement_by_axis_at_298_K_Å": {"Au": {"a": 0.061, "b": 0.051, "c": 0.056}, "Sc": {"a": 0.062, "b": 0.069, "c": 0.073}, "O": {"a": 0.075, "b": 0.07, "c": 0.078}}}, "ground_state": {"method": "r²SCAN", "program": "dft", "energy_above_hull_meV_per_atom": 20, "magnetic_order": "none"}, "notes_on_the_results": {"notes": ["The zone's boundary is listed only where a wave doubles the cell. The softest mode there has 73% of its kinetic energy on Au, 14% on O and 13% on Sc. Au moves furthest.", "The spectrum has no gap wider than 6 cm⁻¹."]}, "run_times": {"this_property": ["r²SCAN single point, 37 runs (10 atoms, 256 k-points): 28 to 40 s each on 4 vCPUs, summing to 21 min.", "r²SCAN single point, 116 runs (20 atoms, 128 k-points): 11 to 26 s each on 16 vCPUs (AMD EPYC), summing to 35 min.", "r²SCAN DFPT permittivity and Born charges with their ground state (10 atoms, 128 k-points, further k-points of its own for the field's response): 11 s on 16 vCPUs (AMD EPYC).", "phonopy, phonon spectrum and thermal properties from given force constants (10 atoms): 5 s on 4 vCPUs (AMD EPYC).", "phonopy, phonon density of states from given force constants (10 atoms): 3 s on 4 vCPUs (AMD EPYC).", "phonopy, phonon dispersion from given force constants (10 atoms): 2 s on 4 vCPUs (AMD EPYC).", "Together these used 11 vCPU-hours."]}}